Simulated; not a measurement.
{"formula": "BaZrO3", "space_group": "R-3c", "property": "point defect", "of": {"defect": "Dy on Ba's site"}, "method": {"name": "r²SCAN supercell at one k-point, searched from several starting structures in PBEsol, corrected for its size, and set against HSE06's band edges, with the 4f electrons of Dy held in the core, as many as Dy³⁺ has", "program": "VASP 6.6.1, with our DFT code for the band edges and the permittivity, and pydefect 0.10.1 for the correction", "known_error": "This sort of defect wasn't checked systematically, but donors' levels deeper than 0.1 eV were 0.4 eV from measured ones on average, and anion vacancies' 0.6 eV; any level at which the 4f shell of Dy gains or loses an electron is missing, and so is any charge that needs one; formation energies were 0.5 eV off for Schottky and Frenkel pairs, nearly all in halides, and a like calculation of neutral oxygen vacancies was 0.8 eV off."}, "notes": ["Charges from +1 to −1 were calculated, in a supercell of 60 atoms whose images lie 10.3 Å apart. There, at one mean-value k-point, away from Γ, VASP relaxed nine defect structures with PBEsol, and then, with r²SCAN, the best at each charge that the defect held. A relaxation stops, often at its first step in the second functional, once it is predicted to gain under 4 meV more in the first or 8 meV in the second, and that gain is counted. One that runs out of steps may have up to 50 meV left. The size correction (after Kumagai and Oba) uses a static permittivity of 53 to 54 by axis.", "The remaining notes are on the crystal's structure and ground state.", "The gap in r²SCAN is typically 20 to 30% too narrow, by our tests."], "caution": "Some of these results are doubtful; see the notes after them.", "values": {"host_band_gap_eV": 4.7, "stable_charges": [1, 0], "further_charges_may_be_stable": true, "transition_levels": [{"charges": "+1/0", "above_valence_band_eV": 4.7, "below_conduction_band_eV": 0.0, "kind": "shallow donor"}], "formation_energy_with_fermi_level_at_valence_band_top_eV": {"+1": -2.71, "0": 1.99}, "formation_energy_with_fermi_level_in_mid_gap_eV": -0.36, "growth_for_these_energies": {"favours_the_defect": "most", "chemical_potentials_from_elements_at_0_K_eV": {"Dy": -1.29, "Ba": -0.85}, "in_equilibrium_with": ["solid Dy₂O₃ from the Materials Project", "solid ZrO (structure by analogy)", "solid Dy₄Zr₃O₁₂ (structure by analogy)"]}}, "structure": {"cell": {"a": 5.947, "c": 14.564}, "sites": [["Ba", "6a", 0, 0, 0.25], ["Zr", "6b", 0, 0, 0], ["O", "18e", 0.4921, 0, 0.25]], "relaxed_in": "r²SCAN", "starting_structure": "a calculated one from the Open Quantum Materials Database"}, "ground_state": {"method": "r²SCAN", "program": "our DFT code", "energy_above_hull_meV_per_atom": 0, "magnetic_order": "none"}, "notes_on_the_results": {"notes": ["Aligned by the mean electrostatic potential, HSE06's valence-band top lies 0.72 eV below r²SCAN's, and its conduction-band bottom 0.29 eV above r²SCAN's, whose gap is 3.69 eV with the supercell's settings. Unless it is said below, a deep level stays put while those edges move, so its depth changes by that edge's shift.", "The level (+1/0) is shallow: no deeper state of its electron was found by a search that began in PBEsol, and a hydrogen-like model with a calculated band mass of 0.67 free-electron masses binds it by under 0.01 eV.", "At a charge of +1, it has 6 O at 2.27 to 2.50 Å, where Ba had 12 O at 2.93 to 3.02 Å (of which 6 O are now 3.35 to 3.58 Å away), and lies 0.7 Å off the site.", "The 4f electrons of Dy are held in the core, so any band edge, level or trapping that they would bring is left out. At a charge of −1 the extra electrons spread widely from each of the search's usual starting structures that settled in PBEsol, whose conduction band lies too low. So three distorted starting structures were relaxed again at a k-point where that band lies 0.17 eV higher. None gave a settled structure with those electrons localised in the gap. A DX centre isn't ruled out.", "O₂ is taken as no richer than at 1000 K and 1 bar, and all else is at 0 K. With the Fermi level less than 2.71 eV above the valence-band top its energy is below zero, so it would form until it had pushed the Fermi level back.", "Only the nearest neighbours are listed, so longer bonds may be left out. HSE06 often makes so wide a gap too narrow, by a few tenths of an eV or, in the widest, by over 2 eV, so levels may lie further from one edge or both than is given, and one just inside the true gap may be missed. The edges' error also passes into the formation energies of charged states, and of those with a shallow or localised carrier.", "The remaining notes are on the crystal's structure and ground state.", "The crystal's structure is within 0.1 Å of space group Pm-3m."]}, "run_times": {"this_property": ["Our DFT code, r²SCAN single point, 2 runs (10 atoms): 6 s (4×4×4 k-mesh) and 10 s (7×7×7 k-mesh) on 4 vCPUs (AMD EPYC).", "Our DFT code, HSE06 single point (10 atoms, 50 k-points): 11 s on 16 vCPUs (AMD EPYC).", "Our DFT code, r²SCAN single point with band energies (10 atoms, 5×5×5 k-mesh, bands at 4 k-points): 7 s on 4 vCPUs (AMD EPYC).", "Our DFT code, r²SCAN DFPT Γ-point phonons, permittivity and Born charges with their ground state (10 atoms, 4×4×4 k-mesh, further k-points of its own for the field's response): 14 s on 16 vCPUs (AMD EPYC).", "pydefect, finite-size charge corrections, 17 runs: 2 to 3 s each on 4 vCPUs (AMD EPYC), summing to 41 s.", "Its runs, timed or not, include those on the perfect crystal, and any on an element, but not those behind its hull of competing phases."]}}